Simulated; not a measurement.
{"formula": "Cu2ZrTeSe2", "space_group": "C2/m", "property": "Bader charges", "method": {"name": "r²SCAN, with Bader's analysis of the density", "program": "our DFT code", "known_error": "In our tests on over 100 crystals, our DFT code's and VASP's mean charges of an element differed by 0.01 e in the median, and by about 0.3 e at most, in perchlorates, where our DFT code's match a calculation with all the electrons."}, "notes": ["Sites are numbered by element in the order of the structure's list, and are given only where an element's atoms differ by 0.05 e or more.", "A Bader charge is not an oxidation state: in a salt it's usually smaller, and in an alloy it also counts how the atoms share the space.", "Our own script averages the atoms' charges, and gives any maximum of the density on a bond between two like atoms of a non-metal or metalloid to those atoms.", "The values leave out spin–orbit coupling.", "The remaining notes are on the crystal's structure and ground state.", "r²SCAN puts Cu's and Ag's filled d levels too high, so such a compound's gap is typically 0.6 to 1.1 eV too narrow, and can close."], "structure": {"cell": {"a": 19.488, "b": 3.943, "c": 6.998, "beta": 96.8}, "sites": [["Cu", "4i", 0.0449, 0, 0.157], ["Cu", "4i", 0.2867, 0, 0.5646], ["Zr", "4i", 0.3506, 0, 0.9504], ["Te", "4i", 0.4189, 0, 0.6216], ["Se", "4i", 0.0852, 0, 0.846], ["Se", "4i", 0.2468, 0, 0.2198]], "relaxed_in": "r²SCAN", "starting_structure": "a calculated one from the Open Quantum Materials Database"}, "values": {"mean_charges_e": {"Cu": 0.23, "Zr": 1.88, "Te": -0.46, "Se": -0.94}, "charges_of_unlike_sites_e": {"Cu1": 0.19, "Cu2": 0.27, "Se1": -0.9, "Se2": -0.98}, "mean_basin_volumes_Å3": {"Cu": 14.4, "Zr": 14.1, "Te": 33.8, "Se": 28.4}}, "ground_state": {"method": "r²SCAN", "program": "our DFT code", "energy_above_hull_meV_per_atom": 40, "magnetic_order": "none"}, "run_times": {"this_property": ["Our DFT code, r²SCAN single point with Bader charges (12 atoms, 160 k-points): 55 s on 4 vCPUs (AMD EPYC)."]}}